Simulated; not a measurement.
{"formula": "Ca7Sn6", "space_group": "Pnma", "property": "Bader charges", "method": {"name": "r²SCAN, with Bader's analysis of the density", "program": "our DFT code", "known_error": "In our tests on over 100 crystals, our DFT code's and VASP's mean charges of an element differed by 0.01 e in the median, and by about 0.3 e at most, in perchlorates, where our DFT code's match a calculation with all the electrons."}, "notes": ["Sites are numbered by element in the order of the structure's list, and are given only where an element's atoms differ by 0.05 e or more.", "A Bader charge is not an oxidation state: in a salt it's usually smaller, and in an alloy it also counts how the atoms share the space.", "Our own script averages the atoms' charges, and gives any maximum of the density on a bond between two like atoms of a non-metal or metalloid to those atoms.", "Electrons between the atoms, as in an electride, count as an atom's unless the density has a maximum there.", "The values leave out spin–orbit coupling."], "structure": {"cell": {"a": 7.893, "b": 23.805, "c": 8.486}, "sites": [["Ca", "4c", 0.166, 0.25, 0.0069], ["Ca", "8d", 0.0032, 0.6639, 0.3246], ["Ca", "8d", 0.1693, 0.5209, 0.1757], ["Ca", "8d", 0.1698, 0.6478, 0.8193], ["Sn", "4c", 0.0441, 0.25, 0.3663], ["Sn", "4c", 0.293, 0.25, 0.6131], ["Sn", "8d", -0.0007, 0.058, 0.4482], ["Sn", "8d", 0.1601, 0.0989, 0.9745]], "relaxed_in": "r²SCAN", "starting_structure": "a calculated one from the Materials Project"}, "values": {"mean_charges_e": {"Ca": 1.36, "Sn": -1.59}, "charges_of_unlike_sites_e": {"Ca1": 1.33, "Ca2": 1.33, "Ca3": 1.38, "Ca4": 1.38, "Sn1": -1.74, "Sn2": -1.84, "Sn3": -1.21, "Sn4": -1.76}, "mean_basin_volumes_Å3": {"Ca": 16.2, "Sn": 47.5}}, "ground_state": {"method": "r²SCAN", "program": "our DFT code", "energy_above_hull_meV_per_atom": 11, "magnetic_order": "none"}, "run_times": {"this_property": ["Our DFT code, r²SCAN single point with Bader charges (52 atoms, 72 k-points): 2.2 min on 16 vCPUs (AMD EPYC)."]}}